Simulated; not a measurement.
{"formula": "LiBeN", "space_group": "P2_1/c", "property": "lattice thermal conductivity", "of": {"temperature_K": 600}, "method": {"name": "the phonons' Boltzmann equation with three-phonon, four-phonon and isotope scattering, and wave-like tunnelling between branches, on forces from r²SCAN", "program": "The DFT code, phono3py 4.13 and FourPhonon 1.3, with our own scripts for the force constants", "known_error": "In our test of r²SCAN near 300 K on 44 crystals that are bonded in three dimensions, it lay typically 13% above single crystals' measured values and 50% above polycrystals', and one in ten was off by a factor of 2."}, "notes": ["The conductivity is a mean over directions, for the perfect lattice as it is at 0 K, whether or not that survives to this temperature.", "The force constants were fitted to the forces in 118 randomly displaced supercells, with Born charges found by perturbation theory with r²SCAN.", "The strongest bonds set the cubic forces' share, which says little of a loosely held atom.", "The carriers' medians are weighted by the heat that each mode carries, and that of the free path needn't be the product of the other two. These medians follow whichever modes still carry the heat, so more scattering can raise them.", "The carriers' speed along a direction is only its part that way, and the figures that name no direction are of the mean.", "Branches are counted from the lowest at each wavevector.", "The phonons' mesh has 693 wavevectors, and a listed mode's share of the heat is that of all its equivalent wavevectors together. The modes nearest Γ also stand for the longer waves that the mesh misses, so their shares, and those of the lowest frequencies, depend on the mesh.", "Tunnelling between branches is in the conductivity, and is left out of the shares of the heat and of the medians.", "Wavevectors q are in the reciprocal axes of the conventional cell.", "The remaining notes are on the crystal's structure and ground state.", "The gap in r²SCAN is typically 20 to 30% too narrow, by our tests."], "caution": "The crystal's structure or ground state is in some doubt; see the notes after the results.", "values": {"conductivity_W_per_m_K": 8.3, "conductivity_by_axis_W_per_m_K": {"a": 7.4, "b": 7.3, "c": 13}, "principal_conductivities_W_per_m_K": [4.5, 7.3, 13], "isotopically_pure_conductivity_W_per_m_K": 8.3, "conductivity_in_100_nm_grains_W_per_m_K": 7.2, "conductivity_by_axis_within_one_100_nm_grain_W_per_m_K": {"a": 6.3, "b": 6.3, "c": 11}, "frequency_below_which_heat_is_carried_in_100_nm_grains_cm-1": {"50%": 184, "90%": 608}, "percent_of_heat_by_the_lowest_three_branches_in_100_nm_grains": 69, "lattice_thermal_diffusivity_mm2_per_s": 2.0, "isochoric_heat_capacity_MJ_per_m3_K": 4.21, "heat_carriers": {"median_free_path_nm": 8.7, "median_speed_km_per_s": 5.2, "median_lifetime_ps": 1.5, "percent_of_heat_capacity_that_carries_half_the_heat": 1.6}, "heat_carriers_along_the_best_direction": {"median_speed_km_per_s": 4.6, "median_lifetime_ps": 1.4, "percent_of_heat_capacity_that_carries_half_the_heat": 1.1}, "heat_carriers_along_the_worst_direction": {"median_speed_km_per_s": 3.1, "median_lifetime_ps": 1.8, "percent_of_heat_capacity_that_carries_half_the_heat": 0.75}, "frequency_below_which_heat_is_carried_cm-1": {"50%": 164, "90%": 581}, "percent_of_heat_by_frequency_cm-1": {"0 to 100": 24, "100 to 200": 39, "200 to 300": 14, "300 to 400": 5, "400 to 500": 4, "500 to 600": 6, "600 to 700": 2, "700 to 800": 2, "over 800": 5}, "percent_of_heat_by_branch": {"1": 26, "2": 23, "3": 25, "4": 2, "5": 1, "6": 1, "7 to 36": 23}, "modes_that_carry_the_most_heat": [{"branch": 3, "at": "q = (1/11, 0, −1/7)", "equivalent_wavevectors": 2, "frequency_cm-1": 114, "speed_km_per_s": 13, "lifetime_ps": 3.9, "percent_of_heat": 2.1}, {"branch": 3, "at": "q = (1/11, 1/9, −1/7)", "equivalent_wavevectors": 4, "frequency_cm-1": 142, "speed_km_per_s": 12, "lifetime_ps": 2.5, "percent_of_heat": 1.9}, {"branch": 1, "at": "q = (1/11, 0, 0)", "equivalent_wavevectors": 2, "frequency_cm-1": 41, "speed_km_per_s": 5.3, "lifetime_ps": 20, "percent_of_heat": 1.6}, {"branch": 2, "at": "q = (1/11, 1/9, 0)", "equivalent_wavevectors": 4, "frequency_cm-1": 76, "speed_km_per_s": 6.8, "lifetime_ps": 6.8, "percent_of_heat": 1.6}, {"branch": 3, "at": "q = (0, 1/9, 0)", "equivalent_wavevectors": 2, "frequency_cm-1": 70, "speed_km_per_s": 8.7, "lifetime_ps": 7.2, "percent_of_heat": 1.5}, {"branch": 3, "at": "q = (2/11, 0, −1/7)", "equivalent_wavevectors": 2, "frequency_cm-1": 130, "speed_km_per_s": 12, "lifetime_ps": 4.7, "percent_of_heat": 1.5}, {"branch": 1, "at": "q = (1/11, 1/9, 0)", "equivalent_wavevectors": 4, "frequency_cm-1": 52, "speed_km_per_s": 5.0, "lifetime_ps": 11, "percent_of_heat": 1.4}, {"branch": 3, "at": "q = (0, 1/9, 1/7)", "equivalent_wavevectors": 4, "frequency_cm-1": 142, "speed_km_per_s": 12, "lifetime_ps": 2.0, "percent_of_heat": 1.4}], "heat_capacity_weighted_anharmonic_linewidth_percent_of_frequency": 2.5, "cubic_forces_at_classical_thermal_displacements_percent_of_harmonic": 21, "four_phonon_percent_of_heat_carrying_phonons_scattering": 12, "tunnelling_percent_of_conductivity": 11}, "structure": {"cell": {"a": 4.518, "b": 4.722, "c": 5.777, "beta": 125.09}, "sites": [["Li", "4e", 0.1763, 0.042, 0.4119], ["Be", "4e", 0.4189, 0.6073, 0.6071], ["N", "4e", 0.3482, 0.6958, 0.3001]], "relaxed_in": "r²SCAN", "starting_structure": "a measured one from the Crystallography Open Database"}, "ground_state": {"method": "r²SCAN", "program": "dft", "energy_above_hull_meV_per_atom": 0, "magnetic_order": "none"}, "notes_on_the_results": {"notes": ["The direction of the lowest principal value lies 1° from the normal to b and c.", "The conductivity would be 14% higher without four-phonon scattering, and unchanged in the relaxation-time approximation.", "Our own correction for the longest sound waves, which phono3py's mesh samples poorly, gives 10% of the conductivity.", "The grains' walls are taken to scatter every phonon. The conductivity in grains includes 0.94 W/(m K) of tunnelling, which was calculated again with the walls' scattering added to the modes' widths. The values by axis within one grain include tunnelling.", "Tunnelling isn't calculated again for the mean values without four-phonon scattering and with one isotope of each element, but is held at 0.94 W/(m K).", "By the fitted force constants, the lowest optical mode at Γ is 284 cm⁻¹, with 94% of its kinetic energy on Li; and the lowest mode of the waves that double the cell, at q = (1/2, 0, 0), is 159 cm⁻¹, moving the atoms mostly along b, with 49% of its kinetic energy on N, 36% on Be and 15% on Li. A mode can be low because its atoms are heavy, so these shares needn't show which atom is held most loosely.", "A separate calculation of its harmonic spectrum, by frozen waves, found no imaginary mode at its own wavevectors.", "The remaining notes are on the crystal's structure and ground state.", "Only estimates put some other structures of this formula higher, so one may still be lower. They rest partly on a stored DFT result in the DFT code's r²SCAN+rVV10, shifted by a fit to the scale of the DFT code's r²SCAN, and partly on structures that a learned potential relaxed, and DFT didn't."]}, "run_times": {"this_property": ["Drawing of randomly displaced supercells: 3 s on 4 vCPUs (AMD EPYC).", "r²SCAN single point, 110 runs: from 5 s (36 atoms, 9 k-points) to 16 s (60 atoms, 9 k-points) on 4 vCPUs (AMD EPYC), summing to 17 min.", "r²SCAN single point, 12 runs (60 atoms): from 4 s to 9 s (both of those: 12 k-points) on 16 vCPUs (AMD EPYC), summing to 78 s.", "r²SCAN DFPT permittivity and Born charges with their ground state (12 atoms, 90 k-points, further k-points of its own for the field's response): 8 s on 4 vCPUs (AMD EPYC).", "phono3py and FourPhonon, phonon Boltzmann transport with three-phonon scattering and randomly sampled four-phonon processes, after a fit of force constants to given forces (12 atoms, 693 three-phonon q-points): 5.8 min on 16 vCPUs (AMD EPYC).", "Together these used 3.1 vCPU-hours."]}}